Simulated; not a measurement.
{"formula": "BaCeAuSe2S", "space_group": "Cmcm", "property": "magnetic ground state among collinear orders", "method": {"name": "r²SCAN+rVV10", "program": "dft", "known_error": "On compounds of Ce, Yb and the actinides in our tests, it told rightly whether a magnet has a net moment or is an antiferromagnet in 29 of 41, and gave moments to 30 of 43 that have no magnetic order. Its competing phases and elements may have used any of our builds. Put on one zero, their energies agreed within 0.13 meV per atom in nine of ten, but about one magnetic run in fifty ended in another state."}, "notes": ["The moments are spins alone, and a site's is that within a sphere whose radius is about 0.4 of its atom's shortest bond.", "The values with spin–orbit coupling rest on a further run, with no atom moved and the spins started along c. All the others leave it out. A small change in Ce's spin doesn't show that the coupling matters little.", "r²SCAN leaves the 4f electron of trivalent Ce at the Fermi level, which can make an insulator a metal. A partly filled 4f shell has several states in r²SCAN, and a calculation can end in one that is up to 0.1 eV per atom above the lowest.", "Beside the open 4f shell of trivalent Ce, Eu or Yb, the gap in r²SCAN+rVV10 usually opens at the 4f levels, and was 4 to 8 times too narrow in our tests on five oxides.", "The moment on Ce is the spin alone, without the orbital moment, which opposes the spin and is usually larger."], "caution": "Some of these results are doubtful; see the notes after them.", "values": {"magnetic_order": "antiferromagnetic", "kind_of_order_is_decided_in_this_method": false, "net_moment_μB_per_formula_unit": 0.0, "site_moments_μB": {"Ce": [1.0, -1.0]}, "with_spin_orbit": {"sizes_of_spin_moments_μB": {"Ce": 0.99}}, "without_it_on_the_same_k_points": {"sizes_of_spin_moments_μB": {"Ce": 1.0}}, "list_of_orders": [{"order": "the ground state's order (spins opposed in all of the Ce–Ce pairs at 4.25 Å, none at 5.34 Å and half at 7.34 Å)", "energy_meV_per_magnetic_atom": -163}, {"order": "spins opposed in all of the Ce–Ce pairs at 4.25 Å, all at 5.34 Å and half at 7.34 Å", "energy_meV_per_magnetic_atom": -163}, {"order": "spins opposed in all of the Ce–Ce pairs at 4.25 Å, half at 5.34 Å and half at 7.34 Å", "energy_meV_per_magnetic_atom": -162}, {"order": "spins opposed in none of the Ce–Ce pairs at 4.25 Å, half at 5.34 Å and none at 7.34 Å", "energy_meV_per_magnetic_atom": -94}, {"order": "parallel spins", "energy_meV_per_magnetic_atom": 0}]}, "structure": {"cell": {"a": 4.281, "b": 13.966, "c": 10.698}, "sites": [["Ba", "4c", 0, 0.2599, 0.25], ["Ce", "4a", 0, 0, 0], ["Au", "4c", 0, 0.5302, 0.25], ["Se", "8f", 0, 0.3555, 0.5572], ["S", "4c", 0, 0.9258, 0.25]], "relaxed_in": "r²SCAN+rVV10", "starting_structure": "a calculated one from the Open Quantum Materials Database"}, "ground_state": {"method": "r²SCAN+rVV10", "program": "dft", "energy_above_hull_meV_per_atom": 7}, "notes_on_the_results": {"notes": ["By their coarse meshes of k-points, the list's energies can be several meV off.", "The magnetic order is undecided, since the states that were compared may fill their orbitals differently. The values are for the one that ends lowest. Spins are opposed in all of the Ce–Ce pairs at 4.28 Å and in none at 5.35 Å. The spins form alternating (110) layers, 4.1 Å apart.", "This is the lowest state found from ten collinear starts. The list's distances and energies, per Ce, are from rougher runs with fewer k-points, on the structure relaxed from parallel spins. With the two compared states relaxed and with the full k-points, this state lies 165 meV per Ce below parallel spins. The list leaves out further states, from −94 up.", "In our runs on such 4f spins, the parallel order and the best opposed one mostly lie within a few meV, so a difference this large probably comes from another filling of the 4f orbitals. So the order is in doubt."]}}